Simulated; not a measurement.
{"material": "amorphous SiO₂/largely crystalline HfO₂ with an oxide layer of 50% Sr and 50% Zr", "family": "dipole layers between amorphous silica and largely crystalline hafnia", "design": {"dopant": "Zr", "codopant": "Sr", "share": 50}, "added_cations_1e14_per_cm2": {"Sr": 3.63, "Zr": 3.63}, "method": "Learned potentials made this structure. NEP89 quenched the two films, and PET-MAD relaxed them, and then, with every mass set to 25 u, melted the middle of the stack at 5000 K, held it at 3200 K for 4.5 ps, cooled it to 1400 K in 9 ps and then to 100 K, and relaxed it. r²SCAN at 500 eV (PAW, Γ point, dipole correction) then relaxed it for up to 12 steps, towards 0.12 eV/Å. Atoms tagged 0 stayed where the potentials put them, and those tagged 2 moved as one body. The undoped stacks' and crystalline oxides' values were calculated beforehand in the DFT code, with the same PAW files. A threshold shift is the vacuum step of a blank, which is the same stack with a layer of HfO₂, less this stack's.", "check_against_measurements": "This method missed its check: for six elements, differences between mean shifts were 0.32 V off, where 0.25 was allowed and predicting no change gives 0.44. That supports a large change's direction, and not its size. The other quantities are unchecked. Measured with Sr alone, in other stacks: the most negative of five caps of unknown dose (Kirsch et al., Applied Physics Letters, 2008), whose shifts were 0.25 to 0.6 V in size (Sivasubramani et al., VLSI Symposium 2007). No measured shift was compared for Zr.", "limits": "There is no silicon channel, gate metal or fixed charge, and the layer was put at the interface by hand. The potentials have no explicit long-range electrostatics. PET-MAD's energies favour large dipoles more than r²SCAN's do, so it probably exaggerates differences between layers. The slab's free faces can set its gap. The melt's height is fixed by an assumed volume for each oxide, which the added thickness mostly repeats.", "note": "This is one small glass. Its step scatters from glass to glass by 0.6 to 1.2 V, depending on the layer, so only the mean of many is a prediction. A state's shares are as the DFT code divides it among the atoms, and another division would give other shares.", "zero_of_the_shifts": "The blank only adds HfO₂ to HfO₂, which should shift nothing, yet its vacuum step lies 0.26 ± 0.05 V from that of the stack with no layer, for an unknown cause. So the zero of these shifts is unsure by about that much, and those from the blank were mostly more negative than the measured ones.", "threshold_shift_of_all_cells_V": {"mean": -0.602, "standard_error": 0.078, "cells": 128, "mean_from_the_stack_with_no_layer": -0.338}, "r2SCAN": {"vacuum_step_hafnia_less_silica_eV": -0.759, "slab_gap_eV": 4.355, "highest_filled_state_shares": {"Si": 0.04, "O": 0.93, "Hf": 0.01, "Zr": 0.01, "Sr": 0.01}, "lowest_empty_state_shares": {"Si": 0.01, "O": 0.46, "Hf": 0.46, "Zr": 0.05, "Sr": 0.02}, "threshold_shift_V": -1.262, "largest_force_left_eV_per_angstrom": 1.039, "dopants": {"Sr": {"effective_coordination_number": 5.42, "oxygen_bond_angstrom": 2.612, "share_of_its_oxygens_on_Si": 0.48, "share_of_its_oxygens_on_Hf": 0.57}, "Zr": {"effective_coordination_number": 5.78, "oxygen_bond_angstrom": 2.09, "share_of_its_oxygens_on_Si": 0.33, "share_of_its_oxygens_on_Hf": 0.76}}, "Si_O_Si_bridges": 42, "oxygens_on_one_Si": 12, "O_O_bonds": 0}, "structure_from_the_learned_potentials": {"cell_angstrom": [10.5, 10.5, 29.0], "elements": "Si O O Si O O Si O O O O O O O O O O O Si Si O Si O O O O Si Si O O Si O O Si Si O Si O Si Si O O O O Si Si O O O O O O O Si Si O O O Si Si Si O O Si O O O Si O O O Si O Hf Hf O Hf O O O Hf O O Hf O O O O O O Hf Hf Hf O O O O Hf O Hf Hf O O Hf Hf O O Hf O Hf Hf O Hf O Hf O Hf O O O O O Hf O O Hf O O O Hf O O O O O O O O O O O Hf O Hf Zr Zr Sr Zr O O O Sr O O Sr Zr O O O O O O O Sr", "tags": "11011001011100100110111101100100010001010000011110010010001101101000101011122212211221222112121122221112122112222112111122112212112121122122111211111111111111111111", "positions_angstrom": [[4.232, 10.19, 11.408], [3.252, 6.611, 9.782], [6.627, 9.704, 5.343], [9.284, 2.06, 11.693], [8.102, 6.106, 12.322], [6.718, 4.893, 7.537], [4.509, 2.993, 8.25], [5.885, 2.909, 9.097], [7.6, 8.615, 7.635], [0.075, 1.017, 12.08], [5.617, 5.985, 11.862], [6.761, 9.814, 9.849], [5.556, 5.339, 5.2], [1.045, 4.351, 5.861], [3.995, 9.886, 9.839], [8.348, 3.036, 8.2], [1.243, 9.675, 5.474], [7.342, 4.687, 10.198], [1.855, 6.361, 10.627], [0.204, 8.68, 6.25], [4.703, 8.818, 12.042], [7.052, 0.206, 11.159], [2.762, 0.232, 11.971], [0.778, 7.444, 10.097], [4.457, 6.346, 7.319], [8.06, 1.41, 10.774], [3.497, 2.357, 15.497], [7.862, 9.688, 6.42], [9.864, 2.401, 6.163], [1.334, 4.845, 10.316], [4.021, 10.445, 8.36], [7.293, 3.114, 5.752], [2.915, 6.08, 5.227], [0.88, 3.349, 9.846], [3.371, 5.82, 8.382], [4.822, 3.277, 6.671], [7.117, 3.914, 8.781], [9.962, 3.112, 10.626], [1.555, 5.878, 6.116], [7.046, 6.062, 11.071], [3.652, 4.265, 8.8], [3.831, 10.454, 5.239], [1.917, 5.953, 7.698], [3.85, 1.557, 8.449], [6.113, 4.17, 6.198], [1.419, 0.751, 11.15], [7.138, 7.229, 9.947], [9.204, 5.856, 15.59], [5.518, 0.762, 11.609], [1.891, 1.73, 6.092], [5.171, 9.845, 7.378], [1.826, 2.151, 10.441], [8.015, 0.734, 6.909], [0.844, 2.901, 6.597], [6.093, 0.977, 16.04], [9.223, 9.119, 5.742], [2.683, 10.059, 7.524], [0.941, 3.118, 8.21], [0.221, 8.823, 9.462], [7.66, 8.599, 9.265], [2.395, 0.167, 6.038], [2.963, 1.197, 16.513], [5.472, 5.246, 17.91], [8.362, 2.306, 6.73], [0.998, 10.089, 10.106], [4.749, 7.971, 5.321], [0.517, 7.113, 5.859], [4.431, 6.442, 5.705], [9.152, 8.882, 9.817], [0.293, 8.938, 7.858], [8.524, 2.499, 13.028], [5.069, 9.499, 5.779], [0.064, 9.359, 17.829], [6.435, 1.911, 19.668], [9.05, 0.291, 17.57], [3.67, 9.088, 21.981], [4.787, 7.34, 22.269], [6.152, 0.337, 23.742], [2.716, 5.397, 18.793], [3.668, 5.593, 21.981], [4.785, 0.338, 22.267], [5.958, 7.17, 15.014], [9.612, 0.184, 15.544], [7.451, 9.082, 23.37], [3.67, 2.09, 21.979], [10.208, 7.408, 20.203], [8.92, 5.586, 21.981], [6.196, 2.082, 21.783], [8.595, 0.332, 23.792], [8.531, 8.19, 14.757], [9.785, 7.685, 16.628], [2.202, 9.087, 23.374], [0.85, 5.845, 19.586], [3.346, 3.84, 23.793], [2.081, 0.197, 19.599], [4.997, 3.854, 20.19], [8.595, 3.831, 23.791], [4.785, 3.841, 22.267], [8.6, 7.334, 23.798], [7.447, 2.082, 23.368], [8.241, 10.024, 14.272], [8.136, 8.865, 17.494], [5.166, 2.176, 18.131], [2.2, 2.089, 23.369], [4.745, 8.637, 16.011], [0.904, 3.839, 23.743], [8.922, 9.082, 21.981], [0.819, 9.13, 19.68], [5.079, 7.145, 20.107], [10.039, 7.334, 22.273], [10.035, 3.834, 22.268], [0.951, 9.077, 21.79], [7.45, 5.583, 23.37], [10.114, 0.322, 20.162], [6.908, 8.682, 19.116], [3.351, 7.341, 23.8], [0.747, 1.988, 19.627], [7.706, 6.924, 19.412], [3.544, 8.463, 14.428], [4.963, 0.422, 20.054], [6.198, 9.08, 21.786], [6.158, 7.334, 23.743], [3.769, 7.241, 18.561], [0.107, 3.923, 20.026], [6.154, 3.837, 23.741], [2.199, 5.589, 23.373], [2.165, 7.624, 19.677], [0.946, 2.082, 21.785], [2.53, 2.477, 18.85], [5.06, 5.383, 15.778], [6.198, 5.584, 21.785], [7.778, 9.913, 12.359], [0.948, 5.583, 21.787], [3.739, 6.786, 16.528], [7.551, 0.32, 19.113], [3.346, 0.34, 23.792], [8.919, 2.081, 21.977], [10.076, 1.974, 17.974], [0.908, 7.333, 23.748], [0.904, 0.339, 23.743], [6.77, 4.635, 14.968], [6.502, 5.411, 19.72], [5.163, 2.059, 15.209], [10.036, 0.333, 22.268], [3.666, 0.531, 18.387], [7.787, 6.325, 14.305], [1.759, 5.98, 15.14], [3.918, 3.814, 18.464], [5.265, 10.459, 16.981], [3.979, 5.451, 14.124], [0.739, 8.047, 15.463], [6.19, 3.185, 12.957], [2.28, 6.629, 12.172], [7.5, 1.545, 16.589], [1.604, 10.315, 14.908], [4.134, 7.097, 12.889], [0.107, 6.194, 17.763], [6.403, 10.282, 14.904], [5.628, 8.038, 17.81], [3.642, 3.83, 16.311], [2.62, 2.319, 14.21], [3.307, 9.082, 17.631], [7.493, 3.678, 19.295], [8.663, 3.854, 17.085]]}, "structure_after_r2SCAN": {"cell_angstrom": [10.5, 10.5, 29.0], "elements": "Si O O Si O O Si O O O O O O O O O O O Si Si O Si O O O O Si Si O O Si O O Si Si O Si O Si Si O O O O Si Si O O O O O O O Si Si O O O Si Si Si O O Si O O O Si O O O Si O Hf Hf O Hf O O O Hf O O Hf O O O O O O Hf Hf Hf O O O O Hf O Hf Hf O O Hf Hf O O Hf O Hf Hf O Hf O Hf O Hf O O O O O Hf O O Hf O O O Hf O O O O O O O O O O O Hf O Hf Zr Zr Sr Zr O O O Sr O O Sr Zr O O O O O O O Sr", "tags": "11011001011100100110111101100100010001010000011110010010001101101000101011122212211221222112121122221112122112222112111122112212112121122122111211111111111111111111", "positions_angstrom": [[4.203, 10.101, 11.392], [3.262, 6.596, 9.791], [6.627, 9.704, 5.343], [9.269, 2.141, 11.688], [8.5, 6.236, 12.052], [6.718, 4.893, 7.537], [4.509, 2.993, 8.25], [5.872, 2.936, 9.127], [7.6, 8.615, 7.635], [0.021, 1.062, 12.025], [5.97, 5.887, 12.002], [6.795, 9.829, 9.844], [5.556, 5.339, 5.2], [1.045, 4.351, 5.861], [3.985, 9.851, 9.809], [8.348, 3.036, 8.2], [1.243, 9.675, 5.474], [7.434, 4.673, 10.157], [1.824, 6.356, 10.586], [0.204, 8.68, 6.25], [4.683, 8.675, 11.9], [7.036, 0.198, 11.178], [2.765, 0.215, 11.936], [0.806, 7.487, 10.066], [4.457, 6.346, 7.319], [7.965, 1.481, 10.857], [3.171, 2.116, 15.059], [7.862, 9.688, 6.42], [9.864, 2.401, 6.163], [1.295, 4.856, 10.253], [4.021, 10.445, 8.36], [7.293, 3.114, 5.752], [2.915, 6.08, 5.227], [0.872, 3.345, 9.832], [3.371, 5.82, 8.382], [4.822, 3.277, 6.671], [7.117, 3.914, 8.781], [9.936, 3.114, 10.542], [1.555, 5.878, 6.116], [7.266, 6.072, 10.997], [3.652, 4.265, 8.8], [3.831, 10.454, 5.239], [1.917, 5.953, 7.698], [3.85, 1.557, 8.449], [6.113, 4.17, 6.198], [1.405, 0.789, 11.177], [7.119, 7.213, 9.848], [8.895, 5.438, 15.177], [5.479, 0.683, 11.601], [1.891, 1.73, 6.092], [5.171, 9.845, 7.378], [1.84, 2.188, 10.464], [8.015, 0.734, 6.909], [0.844, 2.901, 6.597], [5.712, 0.596, 15.554], [9.223, 9.119, 5.742], [2.683, 10.059, 7.524], [0.941, 3.118, 8.21], [0.228, 8.868, 9.464], [7.675, 8.607, 9.256], [2.395, 0.167, 6.038], [2.712, 0.897, 16.031], [5.14, 4.999, 17.571], [8.362, 2.306, 6.73], [0.988, 10.14, 10.096], [4.749, 7.971, 5.321], [0.517, 7.113, 5.859], [4.431, 6.442, 5.705], [9.158, 8.881, 9.826], [0.293, 8.938, 7.858], [8.567, 2.819, 12.947], [5.069, 9.499, 5.779], [-0.078, 8.863, 17.413], [6.186, 1.626, 19.24], [8.922, -0.181, 17.395], [3.429, 8.704, 21.549], [4.546, 6.956, 21.838], [5.911, -0.047, 23.31], [2.404, 5.011, 18.291], [3.427, 5.209, 21.55], [4.544, -0.046, 21.836], [5.633, 6.897, 14.522], [9.483, -0.239, 15.375], [7.21, 8.698, 22.939], [3.429, 1.706, 21.548], [9.994, 7.03, 19.781], [8.679, 5.202, 21.55], [5.955, 1.698, 21.352], [8.354, -0.052, 23.361], [8.228, 7.831, 14.666], [9.516, 7.084, 16.336], [1.961, 8.703, 22.943], [0.576, 5.411, 19.18], [3.105, 3.456, 23.362], [1.841, -0.155, 19.204], [4.781, 3.474, 19.773], [8.354, 3.447, 23.36], [4.544, 3.457, 21.836], [8.358, 6.95, 23.367], [7.206, 1.698, 22.936], [7.963, 9.717, 14.314], [7.928, 8.502, 17.285], [4.966, 1.89, 17.659], [1.958, 1.705, 22.938], [4.577, 8.365, 15.678], [0.662, 3.455, 23.312], [8.68, 8.698, 21.549], [0.662, 8.702, 19.273], [4.796, 6.802, 19.701], [9.798, 6.95, 21.841], [9.794, 3.45, 21.837], [0.709, 8.693, 21.359], [7.209, 5.199, 22.939], [9.843, -0.1, 19.637], [6.594, 8.377, 18.828], [3.11, 6.957, 23.369], [0.51, 1.621, 19.199], [7.418, 6.648, 19.16], [3.318, 8.26, 14.134], [4.706, 0.087, 19.615], [5.957, 8.696, 21.355], [5.917, 6.95, 23.312], [3.534, 6.844, 18.09], [-0.141, 3.506, 19.676], [5.912, 3.453, 23.31], [1.958, 5.205, 22.942], [1.937, 7.188, 19.23], [0.705, 1.698, 21.354], [2.287, 2.12, 18.405], [4.805, 5.078, 15.397], [5.956, 5.2, 21.354], [7.767, 9.934, 12.383], [0.706, 5.199, 21.356], [3.521, 6.478, 16.079], [7.277, 0.058, 18.708], [3.104, -0.044, 23.36], [8.678, 1.697, 21.546], [9.857, 1.613, 17.567], [0.667, 6.949, 23.317], [0.663, -0.045, 23.311], [6.535, 4.369, 14.644], [6.276, 5.083, 19.298], [4.805, 1.671, 14.688], [9.794, -0.051, 21.837], [3.409, 0.23, 17.985], [7.554, 6.064, 13.889], [1.467, 5.112, 14.253], [3.674, 3.482, 18.065], [5.029, 10.165, 16.688], [3.887, 5.046, 13.658], [0.556, 7.205, 15.262], [6.052, 3.115, 12.577], [2.223, 6.526, 12.128], [7.251, 0.961, 15.84], [1.324, 9.456, 15.188], [4.153, 6.964, 12.826], [-0.459, 5.513, 17.508], [5.939, 9.79, 14.538], [5.403, 7.705, 17.436], [3.498, 3.511, 15.956], [2.161, 2.563, 13.935], [3.03, 8.771, 17.204], [7.239, 3.357, 18.798], [8.487, 3.421, 16.476]]}, "run_times": ["melt and quench of 2 cells with the learned potential PET-MAD, 64 runs (164 atoms): 3,184 to 4,962 s each on 4 vCPUs (AMD EPYC, Intel Xeon).", "r²SCAN relaxation, 128 runs (164 atoms): 120 to 1,260 s each on 16 vCPUs (AMD EPYC, Intel Xeon).", "HSE06 single point, 4 runs (164 atoms): 461 to 1,024 s each on 16 vCPUs (AMD EPYC, Intel Xeon)."]}